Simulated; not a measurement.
{"formula": "Se2O5", "space_group": "P2_1/c", "property": "point defect", "of": {"defect": "N on O's site", "site": ["O", "4e", 0.2332, 0.5167, 0.3446]}, "method": {"name": "r²SCAN+rVV10 supercell at one k-point, searched from several starting structures in PBEsol, corrected for its size, and set against HSE06's band edges", "program": "VASP 6.6.1, with our DFT code for the band edges and the permittivity, and pydefect 0.10.1 for the correction", "known_error": "Twenty-four acceptors' levels were 0.26 eV from measured ones on average, and mostly too deep; formation energies were 0.5 eV off for Schottky and Frenkel pairs, nearly all in halides, and a like calculation of neutral oxygen vacancies was 0.8 eV off."}, "notes": ["The remaining notes are on the crystal's structure and ground state.", "The gap in r²SCAN+rVV10 is typically 20 to 30% too narrow, by our tests."], "caution": "Some of these results are doubtful; see the notes after them.", "structure": {"cell": {"a": 4.494, "b": 6.956, "c": 13.59, "beta": 92.37}, "sites": [["Se", "4e", 0.0015, 0.2033, 0.1291], ["Se", "4e", 0.1483, 0.2483, 0.8618], ["O", "4e", 0.2082, 0.6098, 0.8777], ["O", "4e", 0.2073, 0.154, 0.0384], ["O", "4e", 0.2062, 0.7567, 0.6408], ["O", "4e", 0.2332, 0.5167, 0.3446], ["O", "4e", 0.2476, 0.2103, 0.2294]], "relaxed_in": "r²SCAN+rVV10", "starting_structure": "a measured one from the Crystallography Open Database"}, "values": {"stable_charges": null, "transition_levels": null, "formation_energy_with_fermi_level_at_valence_band_top_eV": null, "formation_energy_with_fermi_level_in_mid_gap_eV": null}, "ground_state": {"method": "r²SCAN+rVV10", "program": "our DFT code", "energy_above_hull_meV_per_atom": 80, "magnetic_order": "none"}, "notes_on_the_results": {"notes": ["Charges from +3 to −1 were calculated, in a supercell of 112 atoms whose images lie 11.4 Å apart. There, at one mean-value k-point, away from Γ, VASP relaxed 20 defect structures with PBEsol, and then, with r²SCAN+rVV10, the best at each charge that the defect held. A relaxation stops, often at its first step in the second functional, once it is predicted to gain under 4 meV more in the first or 8 meV in the second, and that gain is counted. One that runs out of steps may have up to 50 meV left. The size correction (after Kumagai and Oba) uses a static permittivity of 3.0 to 14.2 by axis. Of three sites it is on the one that is lowest at a charge of −1, by 0.00 and 0.07 eV in PBEsol. Its other charges were started only there, and on another site its levels may differ. Of the five sites that O has, only three were calculated.", "The band edges are HSE06's, by our DFT code, 4.7 eV apart. Aligned by the mean electrostatic potential, HSE06's valence-band top lies 0.59 eV below r²SCAN+rVV10's, and its conduction-band bottom 0.46 eV above r²SCAN+rVV10's, whose gap is 3.63 eV with the supercell's settings. Unless it is said below, a deep level stays put while those edges move, so its depth changes by that edge's shift.", "The defect's levels aren't settled, since at a charge of +3, +2, +1 and 0 a run didn't finish or didn't settle.", "The study goes on without counting those runs of the defect, so none of the numbers below is settled. As the Fermi level rises through the gap, the defect's charge goes from +3 to +2, then −1. (+3/+2) lies 1.63 eV above the valence-band top and 3.05 eV below the conduction-band bottom. (+2/−1) isn't settled: at a charge of +1, a state that holds its electron may be missing. Whatever that state's energy, the charges +2 and 0 cross 2.68 eV above the valence-band top and 2.00 eV below the conduction-band bottom. The charge of −1 may not be stable at all, since the state at a charge of +1 may lie lower.", "At a charge of −1, it has 2 Se at 1.71 to 1.77 Å, where O had 2 Se at 1.72 to 1.90 Å. At a charge of +2, with one unpaired electron and 58% of the atoms' spin on one N, it has 1 O at 1.15 Å, where O had 2 Se at 1.72 to 1.90 Å (of which 2 Se are now 3.18 to 4.30 Å away), and lies 1.9 Å off the site, and one Se atom has moved 1.8 Å off its site. At a charge of +3, it has 1 O at 1.11 Å, where O had 2 Se at 1.72 to 1.90 Å (of which 2 Se are now 3.54 to 4.47 Å away), and lies 2.1 Å off the site, and one Se atom has moved 1.7 Å off its site.", "Formation energy, not settled: 4.36 eV with the Fermi level in mid-gap (−1.94 eV at the valence-band top and 2.20 eV at the conduction-band bottom), with chemical potentials, counted from the elements at 0 K, of −1.03 eV for N and 0.00 eV for O, in equilibrium with N₂ gas at 1000 K and 1 bar. By these energies the crystal can't form from O₂ at 1000 K and 1 bar (−1.10 eV for O), so, of the growths that its competing phases allow, the one that needs the least of that gas is taken, whether or not it is the best. Where the energy is below zero, the defect would form until it had moved the Fermi level. These energies put the crystal 71 meV per atom above its competing phases of other formulas, so it is taken as level with them, which narrows the chemical potentials' range or fixes them.", "At a charge of +3, +2, +1 and 0 at least one starting structure didn't settle, or rearranged the whole cell, and is left out.", "These further numbers aren't settled. By r²SCAN+rVV10's own states, at +3, +2, +1, 0 and −1, (+2/−1) lies 2.28 eV below the conduction-band bottom, and (+2/+1) lies 0.01 eV inside the conduction band.", "At a charge of +3 it has moved so far that it is really an interstitial beside a vacancy. Only the nearest neighbours are listed, so longer bonds may be left out.", "The remaining notes are on the crystal's structure and ground state.", "Learned potentials relaxed some other structures of this formula and put them higher, and DFT didn't calculate them, so one may still be lower."]}, "run_times": {"this_property": ["Our DFT code, r²SCAN single point, 2 runs (28 atoms): 18 s (24 k-points) and 27 s (96 k-points) on 4 vCPUs (Intel Xeon 6975P-C).", "Our DFT code, r²SCAN single point with band energies (28 atoms, 24 k-points, bands at 59 k-points): 3 s on one H100 GPU.", "Our DFT code, r²SCAN single point with band energies, 4 runs (28 atoms): from 24 s (24 k-points, bands at 23 k-points) to 48 s (70 k-points, bands at 4 k-points) on 4 vCPUs (Intel Xeon), summing to 2.4 min.", "Our DFT code, HSE06 single point with band energies (28 atoms, 18 k-points, bands at 4 k-points): 2.5 min on 16 vCPUs (AMD EPYC).", "Our DFT code, r²SCAN DFPT Γ-point phonons, permittivity and Born charges with their ground state (28 atoms, 24 k-points, further k-points of its own for the field's response): 80 s on 16 vCPUs (AMD EPYC).", "pydefect, finite-size charge corrections, 17 runs: 2 to 5 s each on 4 vCPUs, summing to 44 s.", "Its runs, timed or not, include those on the perfect crystal, and any on an element, but not those behind its hull of competing phases."]}}